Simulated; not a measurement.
{"series": "The cleavage of AlB2-type crystals on (1 0 -1 1)", "what_changes": "the crystal", "about": "These values are gathered from the members' own records, and the series may have further members that aren't given here. A pair of members is compared in the methods that have both. The methods disagree on it if two put it in opposite orders, each by more than any stated margin, and it's otherwise too close to tell if one is within that margin. Signs are counted likewise. A percentage is null where the mean size is within the margin. Agreement between methods doesn't show that they're right.", "quantities": [{"quantity": "the lowest relaxed work of separation, in J/m²", "methods_and_checks": ["The work of separation is the energy to part the crystal at a cut, per unit area, and so is the sum of the two new faces' energies. The rigid one moves the two sides apart with no atom relaxed, and the traction is its slope with the opening. r²SCAN relaxed a member in VASP 6.6.1 (a patched build), and any other functional is a single point on its structures, strained to its own lattice but for HSE06 and r²SCAN+rVV10. The main method missed its check against published measurements, most of them taken from abstracts or at second hand: Griffith's toughness was off by 64% (1.3 MPa√m) at the median of 12 measured planes of metallic crystals, and too low in 9, as plastic flow adds to the real one, and the order was right in 60% of the pairs whose measurements differ by over 30%. The plane of lowest toughness was one that is seen to cleave most readily in 36 of 47 crystals."], "members": [{"member": "TiB2", "r2SCAN": 6.48, "PBEsol": 7.0, "RPBE": 5.79, "r2SCAN+rVV10": 7.07}, {"member": "ZrB2", "r2SCAN": 5.89, "PBEsol": 6.36, "RPBE": 5.31, "r2SCAN+rVV10": 6.44}, {"member": "HfB2", "r2SCAN": 6.13, "PBEsol": 6.56, "RPBE": 5.42, "r2SCAN+rVV10": 6.73}], "agreement": {"margin": 0.03, "all methods": {"on_each_member's_sign": {"agree": 3, "disagree": 0}, "on_each_pair's_order": {"agree": 3, "disagree": 0}}, "PBEsol against r2SCAN": {"on_each_member's_sign": {"agree": 3, "disagree": 0}, "on_each_pair's_order": {"agree": 3, "disagree": 0}, "mean_difference": 0.473, "mean_absolute_difference_as_percent_of_the_mean_size": 7.7, "mean_absolute_difference_in_changes_between_members_as_percent_of_their_mean_size": 15.3}, "RPBE against r2SCAN": {"on_each_member's_sign": {"agree": 3, "disagree": 0}, "on_each_pair's_order": {"agree": 3, "disagree": 0}, "mean_difference": -0.66, "mean_absolute_difference_as_percent_of_the_mean_size": 10.7, "mean_absolute_difference_in_changes_between_members_as_percent_of_their_mean_size": 22.0}, "r2SCAN+rVV10 against r2SCAN": {"on_each_member's_sign": {"agree": 3, "disagree": 0}, "on_each_pair's_order": {"agree": 3, "disagree": 0}, "mean_difference": 0.58, "mean_absolute_difference_as_percent_of_the_mean_size": 9.4, "mean_absolute_difference_in_changes_between_members_as_percent_of_their_mean_size": 8.5}}}, {"quantity": "the rigid work of separation, in J/m²", "methods_and_checks": ["The work of separation is the energy to part the crystal at a cut, per unit area, and so is the sum of the two new faces' energies. The rigid one moves the two sides apart with no atom relaxed, and the traction is its slope with the opening. r²SCAN relaxed a member in VASP 6.6.1 (a patched build), and any other functional is a single point on its structures, strained to its own lattice but for HSE06 and r²SCAN+rVV10. The main method missed its check against published measurements, most of them taken from abstracts or at second hand: Griffith's toughness was off by 64% (1.3 MPa√m) at the median of 12 measured planes of metallic crystals, and too low in 9, as plastic flow adds to the real one, and the order was right in 60% of the pairs whose measurements differ by over 30%. The plane of lowest toughness was one that is seen to cleave most readily in 36 of 47 crystals."], "members": [{"member": "TiB2", "r2SCAN": 7.01, "PBEsol": 7.48, "RPBE": 6.27, "r2SCAN+rVV10": 7.59}, {"member": "ZrB2", "r2SCAN": 6.34, "PBEsol": 6.78, "RPBE": 5.71, "r2SCAN+rVV10": 6.89}, {"member": "HfB2", "r2SCAN": 6.56, "PBEsol": 6.95, "RPBE": 5.81, "r2SCAN+rVV10": 7.16}], "agreement": {"margin": 0.03, "all methods": {"on_each_member's_sign": {"agree": 3, "disagree": 0}, "on_each_pair's_order": {"agree": 3, "disagree": 0}}, "PBEsol against r2SCAN": {"on_each_member's_sign": {"agree": 3, "disagree": 0}, "on_each_pair's_order": {"agree": 3, "disagree": 0}, "mean_difference": 0.433, "mean_absolute_difference_as_percent_of_the_mean_size": 6.5, "mean_absolute_difference_in_changes_between_members_as_percent_of_their_mean_size": 11.9}, "RPBE against r2SCAN": {"on_each_member's_sign": {"agree": 3, "disagree": 0}, "on_each_pair's_order": {"agree": 3, "disagree": 0}, "mean_difference": -0.707, "mean_absolute_difference_as_percent_of_the_mean_size": 10.6, "mean_absolute_difference_in_changes_between_members_as_percent_of_their_mean_size": 17.9}, "r2SCAN+rVV10 against r2SCAN": {"on_each_member's_sign": {"agree": 3, "disagree": 0}, "on_each_pair's_order": {"agree": 3, "disagree": 0}, "mean_difference": 0.577, "mean_absolute_difference_as_percent_of_the_mean_size": 8.7, "mean_absolute_difference_in_changes_between_members_as_percent_of_their_mean_size": 7.5}}}, {"quantity": "the peak of the rigid traction, in GPa", "methods_and_checks": ["The work of separation is the energy to part the crystal at a cut, per unit area, and so is the sum of the two new faces' energies. The rigid one moves the two sides apart with no atom relaxed, and the traction is its slope with the opening. r²SCAN relaxed a member in VASP 6.6.1 (a patched build), and any other functional is a single point on its structures, strained to its own lattice but for HSE06 and r²SCAN+rVV10. The main method missed its check against published measurements, most of them taken from abstracts or at second hand: Griffith's toughness was off by 64% (1.3 MPa√m) at the median of 12 measured planes of metallic crystals, and too low in 9, as plastic flow adds to the real one, and the order was right in 60% of the pairs whose measurements differ by over 30%. The plane of lowest toughness was one that is seen to cleave most readily in 36 of 47 crystals."], "members": [{"member": "TiB2", "r2SCAN": 56.3, "PBEsol": 59.0, "RPBE": 52.3, "r2SCAN+rVV10": 57.6}, {"member": "ZrB2", "r2SCAN": 47.9, "PBEsol": 50.4, "RPBE": 44.9, "r2SCAN+rVV10": 49.0}, {"member": "HfB2", "r2SCAN": 51.7, "PBEsol": 53.5, "RPBE": 47.5, "r2SCAN+rVV10": 53.0}], "agreement": {"margin": 0.3, "all methods": {"on_each_member's_sign": {"agree": 3, "disagree": 0}, "on_each_pair's_order": {"agree": 3, "disagree": 0}}, "PBEsol against r2SCAN": {"on_each_member's_sign": {"agree": 3, "disagree": 0}, "on_each_pair's_order": {"agree": 3, "disagree": 0}, "mean_difference": 2.33, "mean_absolute_difference_as_percent_of_the_mean_size": 4.5, "mean_absolute_difference_in_changes_between_members_as_percent_of_their_mean_size": 10.7}, "RPBE against r2SCAN": {"on_each_member's_sign": {"agree": 3, "disagree": 0}, "on_each_pair's_order": {"agree": 3, "disagree": 0}, "mean_difference": -3.73, "mean_absolute_difference_as_percent_of_the_mean_size": 7.2, "mean_absolute_difference_in_changes_between_members_as_percent_of_their_mean_size": 14.3}, "r2SCAN+rVV10 against r2SCAN": {"on_each_member's_sign": {"agree": 3, "disagree": 0}, "on_each_pair's_order": {"agree": 3, "disagree": 0}, "mean_difference": 1.23, "mean_absolute_difference_as_percent_of_the_mean_size": 2.4, "mean_absolute_difference_in_changes_between_members_as_percent_of_their_mean_size": 2.4}}}, {"quantity": "Griffith's toughness at its least, in MPa√m", "methods_and_checks": ["The work of separation is the energy to part the crystal at a cut, per unit area, and so is the sum of the two new faces' energies. The rigid one moves the two sides apart with no atom relaxed, and the traction is its slope with the opening. r²SCAN relaxed a member in VASP 6.6.1 (a patched build), and any other functional is a single point on its structures, strained to its own lattice but for HSE06 and r²SCAN+rVV10. The main method missed its check against published measurements, most of them taken from abstracts or at second hand: Griffith's toughness was off by 64% (1.3 MPa√m) at the median of 12 measured planes of metallic crystals, and too low in 9, as plastic flow adds to the real one, and the order was right in 60% of the pairs whose measurements differ by over 30%. The plane of lowest toughness was one that is seen to cleave most readily in 36 of 47 crystals."], "members": [{"member": "TiB2", "r2SCAN": 1.93}, {"member": "ZrB2", "r2SCAN": 1.76}, {"member": "HfB2", "r2SCAN": 1.86}]}]}